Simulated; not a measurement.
{"formula": "Rb2NbNiS4", "space_group": "Fddd", "property": "electric field gradients and quadrupole couplings", "method": {"name": "r²SCAN+rVV10", "program": "our DFT code", "known_error": "In our tests on 74 crystals, none a known magnet or with a U, 83 quadrupole couplings lay typically 10% from the measured ones, but small ones can be far off, and in four salts with nearly degenerate d orbitals Fe's Mössbauer splittings were mostly 1.6 to 3 times too large."}, "notes": ["The gradients are for atoms at rest. Vzz is the tensor's principal value of largest size. A coupling is the size of eQVzz/h, for the isotope's tabulated quadrupole moment Q (Stone, IAEA, INDC(NDS)-0833, 2021).", "The gradient at Ni is less sure than the known error says. In our repeats of gradients over 0.3 × 10²¹ V/m² that passed our other checks, our DFT code's and VASP's sizes differed by over a quarter at 17 of 48 sites of Ni and 12 of 44 of Ir, against 4% of all others.", "The remaining notes are on the crystal's structure and ground state.", "r²SCAN's large moments can open a gap in a chalcogenide or pnictide of Fe, Co or Ni that is really a metal, as FeSe is, though a real gap may also be over twice as wide.", "r²SCAN+rVV10 can choose the wrong magnetic order, or give one to a crystal that really has none."], "caution": "Some of these results are doubtful; see the notes after them.", "values": {"sites": {"Rb": {"Vzz_1e21_V_per_m2": 2.02, "asymmetry": 0.81, "isotope": "87Rb", "quadrupole_coupling_size_MHz": 6.51, "highest_NQR_line_MHz": 3.59}, "Ni": {"Vzz_1e21_V_per_m2": -18.2, "asymmetry": 0.22, "isotope": "61Ni", "quadrupole_coupling_size_MHz": 71.1, "highest_NQR_line_MHz": 35.8}, "Nb": {"Vzz_1e21_V_per_m2": -8.26, "asymmetry": 0.31, "Vzz_axis": "along a", "isotope": "93Nb", "quadrupole_coupling_size_MHz": 63.9, "highest_NQR_line_MHz": 10.6}, "S": {"Vzz_1e21_V_per_m2": 5.51, "asymmetry": 0.21, "isotope": "33S", "quadrupole_coupling_size_MHz": 9.25, "highest_NQR_line_MHz": 4.66}}}, "structure": {"origin_choice": 2, "cell": {"a": 5.549, "b": 13.234, "c": 23.719}, "sites": [["Rb", "16g", 0.125, 0.125, 0.4475], ["Ni", "8a", 0.125, 0.125, 0.125], ["Nb", "8b", 0.125, 0.125, 0.625], ["S", "32h", 0.1227, 0.2783, 0.3207]], "relaxed_in": "r²SCAN+rVV10", "starting_structure": "a calculated one, made by putting other elements into a structure from the Materials Project or the Crystallography Open Database and relaxing it with the learned potential PET-OMat"}, "ground_state": {"method": "r²SCAN+rVV10", "program": "our DFT code", "energy_above_hull_meV_per_atom": 27, "magnetic_order": "antiferromagnetic"}, "notes_on_the_results": {"notes": ["By Löwdin's projections, Nb's d orbitals hold 4.08 electrons, and dxy + dx²−y² − (dxz + dyz)/2 − dz² is −0.10, with z along the axis of Vzz. These counts move charge from anions to cations, so they compare only between sites with like neighbours, and to about 0.03 electron. A positive imbalance makes Vzz more positive, but uneven p orbitals, which aren't counted, often outweigh it.", "The gradients are those of the magnetic state, whose order, uneven filling of the orbitals or slight distortion can give a site a gradient or an asymmetry that the structure's symmetry forbids. Where it makes a site's atoms differ, the largest is given. Vzz runs from +2.69 to +5.51 at S. An NQR line leaves out the hyperfine field of that order, which would split it.", "Where the asymmetry is near 1, Vzz's sign and axis say little.", "The remaining notes are on the crystal's structure and ground state.", "In its magnetic order, a distortion strains the crystal by up to 0.3% and shifts atoms by up to 0.05 Å, which is averaged out in the structure that is given."]}, "run_times": {"this_property": ["Our DFT code, r²SCAN+rVV10 single point with electric field gradients (32 atoms, 60 k-points, spin-polarised): 12 min on 16 vCPUs (Intel Xeon).", "Our DFT code, r²SCAN+rVV10 single point (32 atoms, 60 k-points, spin-polarised): 4.6 min on 32 vCPUs (Intel Xeon).", "Together these used 5.5 vCPU-hours."]}}